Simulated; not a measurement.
{"formula": "KZn4(BO3)3", "space_group": "P2/c", "property": "an insulator's quasiparticle gap, as photoemission measures it", "method": {"name": "G₀W₀, starting from the crystal as relaxed in r²SCAN", "program": "dft", "settings": {"start": "r²SCAN"}, "as_run": ["G₀W₀ from r²SCAN, by the DFT code, on the structure that r²SCAN relaxed in the DFT code, with the screening's full dependence on frequency and without spin–orbit coupling or phonons. G₀W₀'s gap includes the effect of the self-energy's off-diagonal terms."], "by_quantity": ["band gap, least direct gap: G₀W₀ from r²SCAN"], "in_general": "One step of many-body perturbation theory corrects a starting functional's band edges for screened exchange and correlation. Excitons, phonons and spin–orbit coupling, which usually lower absorption edges, are left out. Started from r²SCAN it averaged 0.1 eV above 24 simple solids' measured gaps, and started from HSE06 0.3, scattering by 0.2. Those tests extrapolated the basis, where this calculation takes the DFT code's correction for it, and their errors needn't hold where compact d or f levels form a band edge. None of these tests had the self-energy's off-diagonal terms. The DFT code calculates the quasiparticle levels. Our own scripts extrapolate them in k-points, apply the DFT code's correction for the incomplete basis and the effect of its off-diagonal terms, interpolate the corrections onto the crystal's denser bands, and for heavy atoms may estimate spin–orbit coupling from its effect in r²SCAN."}, "caution": "Some of these results are doubtful; see the notes after them.", "values": {"band_gap_by_G₀W₀_from_r²SCAN_in_eV": 6.07, "least_direct_gap_by_G₀W₀_from_r²SCAN_in_eV": 6.12, "excess_of_the_least_direct_gap_over_the_band_gap_by_G₀W₀_from_r²SCAN_in_eV": 0.06}, "structure": {"cell": {"a": 6.891, "b": 4.99, "c": 12.508, "beta": 92.81}, "sites": [["K", "2e", 0, 0.2012, 0.25], ["Zn", "4g", 0.208, 0.337, 0.5601], ["Zn", "4g", 0.4881, 0.1515, 0.1231], ["B", "2f", 0.5, 0.6557, 0.25], ["B", "4g", 0.1868, 0.1507, 0.9502], ["O", "2f", 0.5, 0.3793, 0.25], ["O", "4g", 0.039, 0.2497, 0.8882], ["O", "4g", 0.2576, 0.1091, 0.4337], ["O", "4g", 0.2742, 0.2943, 0.0347], ["O", "4g", 0.4072, 0.2066, 0.6674]], "relaxed_in": "r²SCAN", "starting_structure": "a measured one from the Crystallography Open Database"}, "notes_on_the_results": {"notes": ["G₀W₀ from r²SCAN, by the DFT code, on the structure that r²SCAN relaxed in the DFT code, with the screening's full dependence on frequency and without spin–orbit coupling or phonons. G₀W₀'s gap includes the effect of the self-energy's off-diagonal terms.", "Band gap by G₀W₀: 6.07 eV, indirect, from the zone-boundary point k = (0.5, 0.5, 0) to Γ. The least direct gap is 6.12 eV, at Γ. Other k-points, in another valley or along a flat band, lie so near an edge in energy that whether the gap is direct is too close to tell. Taken at face value, the valence band is about as high at the zone-boundary point k = (0.5, 0.5, −0.5) as at the zone-boundary point k = (0.5, 0.5, 0). In r²SCAN the valence-band top is at the zone-boundary point k = (0.5, 0.5, −0.5), where G₀W₀'s band is too near its own top to tell which is higher. Here k is in the reciprocal axes of the conventional cell.", "In r²SCAN, G₀W₀'s two edge states lie 3.43 eV apart. With bare exact exchange in place of r²SCAN's exchange and correlation they would lie 13.6 eV apart, so screening and the bands' mixing together take back 7.5 eV. The quasiparticles' weights Z are 0.79 at the top and 0.86 at the bottom.", "Convergence: 16 k-points, with the screening and the empty bands cut off at 100 eV, give an unconverged 5.48 eV between the two states that form the edges once the basis is corrected, but before the bands mix. Extrapolating the mesh, from 8 and 16 points, changes that by −0.01 eV. The DFT code's own correction for the incomplete basis, taken from two further runs on that finer mesh, one without it and one with it and with the program's own choice of bands and screening cutoff, changes it by +0.66 eV. The self-energy's off-diagonal terms, which let the bands mix, are from one more run on that mesh, and change the gap by −0.06 eV. The numerical error is about ±0.26 eV, mostly from the basis. That error's share from the basis isn't measured for this crystal, but is taken as 40% of the correction, and at least 0.25 eV. That of the mixing isn't estimated, and is left out.", "Where r²SCAN mixes Zn's filled 3d levels into the valence top, the off-diagonal terms can undo part of that and raise the top, though no second code has checked by how much. The weights Z, the gaps between the same states and any remark on the bands' order are for the states before they mix. The compact d levels of Zn converge very slowly with the basis in GW, so where they form a band edge, the gap rests on the DFT code's correction for that basis, and may be off by a few tenths of an eV. But its accuracy isn't established for Zn, where the error may be larger. Spin–orbit coupling changes r²SCAN's gap by under 0.02 eV.", "The self-energy's off-diagonal terms, which G₀W₀ usually leaves out, are included here. They change its band gap by −0.06 eV, and that figure may be off by an amount that isn't measured for this crystal."], "on_the_method": {"caveats": ["Where r²SCAN mixes Zn's filled 3d levels into the valence top, the off-diagonal terms can undo part of that and raise the top, though no second code has checked by how much. The weights Z, the gaps between the same states and any remark on the bands' order are for the states before they mix. The compact d levels of Zn converge very slowly with the basis in GW, so where they form a band edge, the gap rests on the DFT code's correction for that basis, and may be off by a few tenths of an eV. But its accuracy isn't established for Zn, where the error may be larger.", "The self-energy's off-diagonal terms, which G₀W₀ usually leaves out, are included here. They change its band gap by −0.06 eV, and that figure may be off by an amount that isn't measured for this crystal.", "The numerical error is about ±0.26 eV, mostly from the basis. That error's share from the basis isn't measured for this crystal, but is taken as 40% of the correction, and at least 0.25 eV. That of the mixing isn't estimated, and is left out."], "uncertainty_of_the_calculation": {"band gap": "0.26 eV"}}}, "run_times": {"this_calculation": ["G₀W₀@r²SCAN quasiparticle energies with their ground state, 2 runs (34 atoms, 1,096 bands, 100 eV screening cutoff): 18 s (8 k-points) and 34 s (16 k-points) on 16 vCPUs (AMD EPYC).", "G₀W₀@r²SCAN quasiparticle energies without the basis correction, with their ground state (34 atoms, 16 k-points, 1,096 bands, 100 eV screening cutoff): 2.6 min on 4 vCPUs (Intel Xeon).", "G₀W₀@r²SCAN quasiparticle energies with the basis correction, with their ground state (34 atoms, 16 k-points, 672 bands, 100 eV screening cutoff): 2.9 min on 4 vCPUs (Intel Xeon).", "G₀W₀@r²SCAN quasiparticle energies with the basis correction and off-diagonal terms, with their ground state (34 atoms, 16 k-points, 672 bands, 100 eV screening cutoff): 5.2 min on 4 vCPUs (Intel Xeon).", "r²SCAN single point with band energies (34 atoms, 24 k-points, bands at 6 k-points): 5 s on 16 vCPUs (AMD EPYC).", "r²SCAN+SOC single point with band energies (34 atoms, 24 k-points, with a search for the band edges over many further k-points): 95 s on 16 vCPUs (Intel Xeon).", "Together these used 83 vCPU-minutes."]}}